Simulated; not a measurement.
{"title": "HF breaking the last Si–N back bond of (*N)SiF₃, on amorphous Si₃N₄ with 4.3 NH₂ and 4.3 NH per nm² (after 2 HF), at site 2", "sort": "cleavage of the last back bond", "process": "chemical etching, by neutral molecules or atoms in a vacuum, with no ions, light or solvent", "equation": "(*N)SiF₃ + HF(g) → *NH + SiF₄(g)", "notation": "A star marks an atom that is bound to the rest of the solid, a dot a dangling bond, and (g) one molecule or atom in the gas.", "surface": "amorphous Si₃N₄ with 4.3 NH₂ and 4.3 NH per nm². On the reacting Si atom, F took the place of NH₂. The surface had already been through (*N)₂(*NH)SiF + HF(g) → (*N)₂SiF₂ + *NH₂. Then came (*N)₂SiF₂ + HF(g) → (*N)SiF₃ + *NH. Each earlier step gave the lowest such product that a search found, whatever its barrier. The values are those of this slab's site 2 alone, and a glass's other sites can differ widely, even with the same formula.", "molecules": ["HF, hydrogen fluoride"], "series": [{"series": "A molecule breaks one of a surface atom's bonds (the proton's relay: none; the surface: amorphous Si₃N₄ with 4.3 NH₂ and 4.3 NH per nm²; the site: 2; the bond: to *N (a back bond); the atom's end groups: F₃; the atom's bonds to the solid: 1; the earlier steps: 2 × HF)", "what_changes": "the etchant", "here": "HF"}, {"series": "A molecule breaks one of a surface atom's bonds (the etchant: HF; the surface: amorphous Si₃N₄ with 4.3 NH₂ and 4.3 NH per nm²; the site: 2; the bond: to *N (a back bond); the atom's end groups: F₃; the atom's bonds to the solid: 1; the earlier steps: 2 × HF)", "what_changes": "the proton's relay", "here": "none"}, {"series": "A molecule breaks one of a surface atom's bonds (the etchant: HF; the proton's relay: none; the atom's end groups: F₃; the atom's bonds to the solid: 1; the earlier steps: 2 × HF; the kind of bond: one to the solid)", "what_changes": "the surface and its site", "here": "amorphous Si₃N₄ with 4.3 NH₂ and 4.3 NH per nm²; site 2; (*N)SiF₃; bond to *N (a back bond)"}, {"series": "A molecule breaks one of a surface atom's bonds (the etchant: HF; the proton's relay: none; the surface: amorphous Si₃N₄ with 4.3 NH₂ and 4.3 NH per nm²; the site: 2; the atom's end groups at first: F; the kind of bond: one to the solid; the earlier steps' gas: HF)", "what_changes": "the number of earlier steps on that atom, and where an atom has unlike bonds the one that breaks", "here": "2, (*N)SiF₃, bond to *N (a back bond)"}], "method": {"slab": "The slab was cut from a glass that learned NEP potentials quenched from the melt, and that r²SCAN+rVV10 relaxed to zero stress. Its lower part is held, and the cut bonds there are capped with H. The learned PET-MAD-S 1.6 annealed both the glass and the slab's top, and r²SCAN+rVV10 then chose among several forms. For this record DFT relaxed all but the 39 held atoms of the slab's 107 (Si₃₁N₄₅H₂₈F₃), in a periodic cell of 10.73 by 10.87 Å at 87° (1.16 nm²) that is 22.5 Å high. The cell's sides and the held atoms' places were set beforehand, with our DFT code, another plane-wave PAW code.", "dft": "Plane-wave PAW DFT in VASP 6.6.1, with a cutoff of 500 eV, the Γ point alone, Gaussian smearing of 0.01 eV and a dipole correction. Each gas is one molecule in a box, at the same cutoff. The PAW datasets are VASP's F_GW_new, H_GW, N_GW_new and Si, whose projectors are applied in real space on slabs. Structures were converged on r²SCAN+rVV10's own forces, to 0.03 eV/Å unless a doubt says otherwise, by our optimiser, in which a learned potential only chooses the next point. Each energy is then a single point from a fresh start, with its total moment held at a whole number. Where a closed shell on a slab had orbitals that polarise easily, or a narrow gap, a start with opposed moments was tried too, and a triplet if that won, if the gap was narrow or, in r²SCAN+rVV10, if one atom had filled and empty levels close together. A molecule with a small gap was tried at other total moments. Other methods began from r²SCAN+rVV10's moments, and on a slab kept an open shell's total. The lowest state is given, and that search can miss a lower one. The values in HSE06-D3(BJ), rev-vdW-DF2 and RPBE are such single points on r²SCAN+rVV10's structures, and not those methods' own minima or saddles. RPBE has no dispersion term, so can put a state that dispersion binds, as it does a large adsorbed molecule, far too high. Short launches in RPBE start each run, seed its spins, and print the charges of r²SCAN+rVV10's orbitals, which they then hold still. Their energies and forces, of which VASP can warn, aren't used. HSE06's exact exchange is on VASP's coarser grid (PRECFOCK = Fast), which by an estimate puts about 1% of such cases off by 0.02 to 0.05 eV, or over 10% of a small value.", "search": "Paths were searched with the potential PET-MAD (PET-MAD-S 1.6, learned from r²SCAN without spin), with D3(BJ) added. From 1 choice of reacting atoms it relaxed 153 poses with the bonds half made, tried to climb from 3 of them to saddles, and drove the bonds from 16 other starts, and found 3 paths, repeats included. 3 of the lowest paths were then tried in DFT. The record gives one that runs downhill from the gas if there is one, and otherwise the lowest, preferring those without side reactions. Each saddle has a negative curvature in DFT, and was followed down on both sides. A lower path, or another reaction altogether, may exist. Any barrier between the gas and the path's start wasn't searched for in DFT. Beside those counts, a second search from 21 new starts, with another learned potential, offered DFT one further path. The lowest product was also sought by a second search, from new starts. Adsorbed forms were then sought again, by 114 relaxations on PET-MAD, this time also keeping those in which a proton passes to a base. Some began on the nearby NH₂ groups, which was only tried for hydrogen halides. DFT relaxed 1 of the new forms, which gave the adsorbed complex.", "zero_point_terms": "They are harmonic, from the vibrations of 9 atoms at and around the reacting bonds, with all the others held. DFT's are from central differences of 0.03 Å, which soften the turning of an X–H, so that a free H₂'s or HF's reads up to about 200i cm⁻¹. "}, "known_errors": ["Where 17 saddles from the same search were set against experiments, mostly for small molecules on silicon and metals, r²SCAN+rVV10's energy from the gas was off by 0.38 eV on average (70% of their mean size), and too low in 16. Against seven measured activation energies of eliminations from silanes, halodisilanes and germanes in the gas, r²SCAN+rVV10 with zero-point terms was off by 0.18 eV on average (8%), and missed our mark on the changes between like reactions (0.28 eV off, or about 100% of their mean size). On those molecules ωB97M-V (7%) and CCSD(T) (5%) met our marks. The highest step of one atom's removal didn't predict the measured activation energies of eight whole etches of Si and SiO₂, and missed our mark. Three of those, all by halogens or their atoms, had a stage for which no path to a stable product was found, and the other five were off by 0.8 eV on average (about 80%). These checks, and any counts of repeated searches, are from calculations in our DFT code, another code. The quickest 26 of 28 steps that were searched afresh in both codes had the same sort of outcome, though in one a search found only a part of the path. Their r²SCAN+rVV10 barriers and other energies differed by a mean 0.018 eV (under 2%), and by at most 0.05 eV but for two reaction energies (0.13 and 0.28 eV), whose searches probably found different products. The other 2 weren't compared.", "In a random 44 steps with a whole barrier, a harder search from another seed moved that by a mean 0.04 eV (3%), and lowered no highest saddle by over 0.05 eV, but in two it found only a barrier 0.3 or 0.5 eV (5 or 48%) higher. Of eight with a partial or stray path, it lowered one by 1.05 eV (75% of those barriers' mean). Of 11 with no barrier, it gave a saddle in one. ", "Energies are electronic ones, extrapolated to no smearing, with no zero-point, thermal or entropy terms and no spin–orbit coupling. They hold for this slab and coverage, and the slab's size wasn't varied for this case.", "A lower adsorbed form may still lie nearby. ", "A surface that earlier steps prepared may not be in its lowest form. "], "doubts": ["This is one patch of 1.2 nm² of one glass, whose sites differ from each other and from other patches'. Its top has tetrahedra that share an edge, which may be unusually reactive.", "Some of these results are doubtful; see the notes after them."], "reacting_bonds": {"mechanism_searched": "The reacting Si atom gains F, and the N atom from which it parts gains H.", "site_and_mechanism": "directly", "bonds_to_form": ["Si62–F108", "N56–H109"], "bonds_to_break": ["F108–H109", "Si62–N56"]}, "outcome": "Two saddles were found on the path.", "values": [{"quantity": "barrier", "definition": "The energy of saddle 1 less that of the adsorbed complex. It's the path's largest rise from a minimum to a later saddle. The path itself starts 0.79 eV above the latter, and no barrier between those two was calculated.", "eV": {"r²SCAN+rVV10": 1.66, "HSE06-D3(BJ)": 1.73, "rev-vdW-DF2": 1.72, "RPBE": 1.89}, "agreement": "The slab's 3 methods with dispersion span 0.07 eV, or 4% of r²SCAN+rVV10's value.", "zero_point_term_to_add_eV": {"r²SCAN+rVV10": 0.0}}, {"quantity": "saddle's energy from the gas", "definition": "The energy of saddle 1 less that of the reactants apart. It's negative where the saddle lies below the gas's level.", "eV": {"r²SCAN+rVV10": 0.82, "HSE06-D3(BJ)": 0.96, "rev-vdW-DF2": 0.92, "RPBE": 1.43}, "agreement": "The slab's 3 methods with dispersion agree on the sign, and span 0.14 eV, or 17% of r²SCAN+rVV10's value. RPBE, without dispersion, has the same sign as r²SCAN+rVV10.", "zero_point_term_to_add_eV": {"r²SCAN+rVV10": 0.06}}, {"quantity": "reverse barrier", "definition": "The energy of saddle 1 less that of the path's end. It's the largest such rise on the way back from the path's end.", "eV": {"r²SCAN+rVV10": 2.0, "HSE06-D3(BJ)": 2.02, "rev-vdW-DF2": 2.01, "RPBE": 2.54}, "agreement": "The slab's 3 methods with dispersion span 0.02 eV, or 1% of r²SCAN+rVV10's value.", "zero_point_term_to_add_eV": {"r²SCAN+rVV10": -0.05}}, {"quantity": "adsorption energy", "definition": "The energy of the adsorbed complex less that of the reactants apart. It's negative where the gas binds, before it reacts. Only places near the reacting sites were searched.", "eV": {"r²SCAN+rVV10": -0.84, "HSE06-D3(BJ)": -0.76, "rev-vdW-DF2": -0.8, "RPBE": -0.46}, "agreement": "The slab's 3 methods with dispersion agree on the sign, and span 0.08 eV, or 10% of r²SCAN+rVV10's value. RPBE, without dispersion, has the same sign as r²SCAN+rVV10.", "zero_point_term_to_add_eV": {"r²SCAN+rVV10": 0.06}}, {"quantity": "reaction energy", "definition": "The energy of the products apart less that of the reactants apart. It's negative where the step releases energy. The surface after was relaxed from this path's end, and may not be in its lowest form.", "eV": {"r²SCAN+rVV10": -0.77, "HSE06-D3(BJ)": -0.66, "rev-vdW-DF2": -0.8, "RPBE": -1.4}, "agreement": "The slab's 3 methods with dispersion agree on the sign, and span 0.14 eV, or 18% of r²SCAN+rVV10's value. RPBE, without dispersion, has the same sign as r²SCAN+rVV10.", "zero_point_term_to_add_eV": {"r²SCAN+rVV10": 0.09}}, {"quantity": "reaction energy before anything leaves", "definition": "The energy of the path's end less that of the reactants apart.", "eV": {"r²SCAN+rVV10": -1.18, "HSE06-D3(BJ)": -1.06, "rev-vdW-DF2": -1.09, "RPBE": -1.11}, "agreement": "The slab's 3 methods with dispersion agree on the sign, and span 0.12 eV, or 10% of r²SCAN+rVV10's value. RPBE, without dispersion, has the same sign as r²SCAN+rVV10.", "zero_point_term_to_add_eV": {"r²SCAN+rVV10": 0.11}}, {"quantity": "desorption energy of what leaves", "definition": "The energy of the products apart less that of the path's end. It includes the surface's relaxation afterwards, and no barrier to it was searched for.", "eV": {"r²SCAN+rVV10": 0.41, "HSE06-D3(BJ)": 0.4, "rev-vdW-DF2": 0.29, "RPBE": -0.29}, "agreement": "The slab's 3 methods with dispersion agree on the sign, and span 0.12 eV, or 29% of r²SCAN+rVV10's value. RPBE, without dispersion, has the opposite sign to r²SCAN+rVV10.", "zero_point_term_to_add_eV": {"r²SCAN+rVV10": -0.02}}], "rate_constants": {"about": "log₁₀ of rates in s⁻¹ over one saddle at one site, by harmonic transition-state theory. Each takes its method's energies, and r²SCAN+rVV10's quantum vibrations of the atoms that the zero-point terms cover, with those under 50 cm⁻¹ raised to that. The spread is that of the methods with dispersion. It isn't the whole error, since tunnelling, other paths, anharmonic motion and the other atoms' entropy are left out. None is given where a barrier is too low for the theory, or from a molecule that the method binds by under 3kT. They haven't been checked against measurements, and aren't rates of growth or etching.", "tables": [{"of": "From the gas over saddle 1. It's for a free site and an ideal gas at 1 Torr, and holds while adsorbed molecules mostly desorb again. None is given where they would mostly fill the site.", "rates": [{"celsius": 250, "log10_per_second": {"r²SCAN+rVV10": -5.9, "HSE06-D3(BJ)": -7.3, "rev-vdW-DF2": -6.8, "RPBE": -11.8}, "spread_in_decades": 1.4}, {"celsius": 600, "log10_per_second": {"r²SCAN+rVV10": -2.5, "HSE06-D3(BJ)": -3.3, "rev-vdW-DF2": -3.1, "RPBE": -6.0}, "spread_in_decades": 0.8}]}, {"of": "From the adsorbed complex over saddle 1. The molecule can desorb instead, so this doesn't rank gases by how readily they react.", "rates": [{"celsius": 25, "log10_per_second": {"r²SCAN+rVV10": -16.1, "HSE06-D3(BJ)": -17.2, "rev-vdW-DF2": -17.1, "RPBE": -20.0}, "spread_in_decades": 1.1}, {"celsius": 250, "log10_per_second": {"r²SCAN+rVV10": -3.9, "HSE06-D3(BJ)": -4.6, "rev-vdW-DF2": -4.5, "RPBE": -6.1}, "spread_in_decades": 0.7}, {"celsius": 600, "log10_per_second": {"r²SCAN+rVV10": 2.6, "HSE06-D3(BJ)": 2.2, "rev-vdW-DF2": 2.3, "RPBE": 1.3}, "spread_in_decades": 0.4}]}, {"of": "Backwards from the path's end over saddle 1. The molecule can desorb instead, so this doesn't rank gases by how readily they react.", "rates": [{"celsius": 25, "log10_per_second": {"r²SCAN+rVV10": -21.8, "HSE06-D3(BJ)": -22.2, "rev-vdW-DF2": -21.9, "RPBE": null}, "spread_in_decades": 0.4}, {"celsius": 250, "log10_per_second": {"r²SCAN+rVV10": -7.6, "HSE06-D3(BJ)": -7.8, "rev-vdW-DF2": -7.7, "RPBE": null}, "spread_in_decades": 0.2}, {"celsius": 600, "log10_per_second": {"r²SCAN+rVV10": 0.0, "HSE06-D3(BJ)": -0.1, "rev-vdW-DF2": 0.0, "RPBE": null}, "spread_in_decades": 0.1}]}]}, "notes": ["The path was built on another form of the surface, to which the potential relaxed it. In DFT that lies 0.07 eV below the prepared one, whose place it takes as the reference.", "Where two minima follow each other on the path, the saddle between them wasn't located. They can differ in conformation or in bonding.", "A separate search over sites and conformers found no product of this equation alone that lies more than 0.05 eV below this path's."], "states": {"about": "All of these are r²SCAN+rVV10's, unless a key names another method. An atom's number is its place in the cell, and a bonded neighbour is any atom within about 1.3 times the sum of the covalent radii, which at a saddle can be a mere contact. Energies count from the surface before the step, with any arriving gas far away. An imaginary wavenumber is from DFT's curvature along a direction that the optimiser's model gave, so its size is roughly a lower limit. Stiff vibrations are the harmonic ones above 1300 cm⁻¹, of the atoms around the reacting bonds alone. A slab's gap and edges are those of the whole thin slab at its k-points, surface states and underside included, so they aren't the material's own. Where a molecule has no bound empty level, its LUMO is a state of its box. The dipole is the whole cell's, and is positive where its positive end is on top. Bader's charges are from VASP's smooth valence density, in basins that critic2 found, and in tests lay up to 0.23 e from those of our DFT code (about 6% of Si's, and 10% of H's). ", "in_order": [{"state": "the surface before the step", "is": "a minimum", "lengths_Å": {"Si62–N56": 1.68}, "bonded_neighbours_Å": {"N56": "Si62 1.68, Si60 1.71, Si51 1.74", "Si62": "F104 1.57, F103 1.58, F106 1.59, N56 1.68"}, "bader_charges_e": {"N56": -2.33, "Si62": 3.24}, "gap_eV": {"r²SCAN+rVV10": 4.15, "HSE06-D3(BJ)": 4.86}, "band_edges_from_the_vacuum_eV": {"r²SCAN+rVV10": {"highest_filled": -5.09, "lowest_empty": -0.94}, "HSE06-D3(BJ)": {"highest_filled": -5.76, "lowest_empty": -0.9}}, "dipole_e_Å": 0.1}, {"state": "the arriving gas", "is": "a molecule of HF", "lengths_Å": {"F108–H109": 0.92}, "stiff_vibrations_per_cm": [4055], "bonded_neighbours_Å": {"F108": "H109 0.92", "H109": "F108 0.92"}, "bader_charges_e": {"F108": -0.77, "H109": 0.77}, "homo_lumo_gap_eV": {"r²SCAN+rVV10": 9.72, "HSE06-D3(BJ)": 10.73}}, {"state": "the adsorbed complex", "is": "a minimum off the path, the lowest that was found with the gas whole, which may lie at another site", "energy_eV": -0.84, "lengths_Å": {"F108–H109": 1.02, "H109–N94": 1.49, "F108–H89": 2.05}, "stiff_vibrations_per_cm": [2206], "bonded_neighbours_Å": {"H89": "N65 1.02", "N94": "H96 1.02, H95 1.02, Si63 1.78", "F108": "H109 1.02", "H109": "F108 1.02"}, "bader_charges_e": {"H89": 0.49, "N94": -1.58, "F108": -0.82, "H109": 0.7, "sum over the atoms from the gas": -0.12}, "gap_eV": {"r²SCAN+rVV10": 4.25, "HSE06-D3(BJ)": 5.07}, "dipole_e_Å": -0.13}, {"state": "the path's start", "is": "a minimum", "energy_eV": -0.05, "lengths_Å": {"Si62–F108": 3.79, "N56–H109": 3.52, "F108–H109": 0.96, "Si62–N56": 1.69}}, {"state": "saddle 1", "is": "a saddle", "energy_eV": 0.82, "lengths_Å": {"Si62–F108": 2.56, "N56–H109": 1.86, "F108–H109": 0.96, "Si62–N56": 1.73}, "angles_deg": {"H109–F108–Si62": 66, "N56–Si62–F108": 73, "F108–H109–N56": 138, "Si62–N56–H109": 82}, "imaginary_wavenumber_per_cm": 377, "stiff_vibrations_per_cm": [3243], "bonded_neighbours_Å": {"N56": "Si62 1.73, Si60 1.74, Si51 1.78", "Si62": "F103 1.58, F104 1.58, F106 1.58, N56 1.73", "F108": "H109 0.96", "H109": "F108 0.96"}, "bader_charges_e": {"N56": -2.31, "Si62": 3.23, "F108": -0.8, "H109": 0.75}, "gap_eV": {"r²SCAN+rVV10": 4.25, "HSE06-D3(BJ)": 4.99}, "dipole_e_Å": -0.02}, {"state": "intermediate 1", "is": "a minimum", "energy_eV": -0.85, "lengths_Å": {"Si62–F108": 1.69, "N56–H109": 1.03, "F108–H109": 2.35, "Si62–N56": 1.94}}, {"state": "intermediate 2", "is": "a minimum", "energy_eV": -1.04, "lengths_Å": {"Si62–F108": 1.65, "N56–H109": 1.03, "F108–H109": 2.57, "Si62–N56": 2.05}, "stiff_vibrations_per_cm": [3242], "bonded_neighbours_Å": {"N56": "H109 1.03, Si60 1.75, Si51 1.78, Si62 2.05", "Si62": "F106 1.59, F103 1.61, F104 1.62, F108 1.65, N56 2.05", "F108": "Si62 1.65", "H109": "N56 1.03"}, "bader_charges_e": {"N56": -2.05, "Si62": 3.27, "F108": -0.86, "H109": 0.5}, "gap_eV": {"r²SCAN+rVV10": 4.26, "HSE06-D3(BJ)": 5.04}, "dipole_e_Å": -0.25}, {"state": "saddle 2", "is": "a saddle", "energy_eV": -1.04, "lengths_Å": {"Si62–F108": 1.63, "N56–H109": 1.03, "F108–H109": 2.51, "Si62–N56": 2.11}, "angles_deg": {"H109–F108–Si62": 73, "N56–Si62–F108": 82, "F108–H109–N56": 76, "Si62–N56–H109": 105}, "stiff_vibrations_per_cm": [3290], "bonded_neighbours_Å": {"N56": "H109 1.03, Si60 1.74, Si51 1.77, Si62 2.11", "Si62": "F106 1.59, F103 1.60, F104 1.62, F108 1.63, N56 2.11", "F108": "Si62 1.63", "H109": "N56 1.03"}, "bader_charges_e": {"N56": -2.04, "Si62": 3.27, "F108": -0.86, "H109": 0.5}, "gap_eV": {"r²SCAN+rVV10": 4.24, "HSE06-D3(BJ)": 5.05}, "dipole_e_Å": -0.23}, {"state": "the path's end", "is": "a minimum", "energy_eV": -1.18, "lengths_Å": {"Si62–F108": 1.57, "N56–H109": 1.03, "F108–H109": 3.36, "Si62–N56": 3.29}, "stiff_vibrations_per_cm": [3335], "bonded_neighbours_Å": {"N56": "H109 1.03, Si60 1.69, Si51 1.70", "Si62": "F103 1.56, F106 1.56, F104 1.57, F108 1.57", "F108": "Si62 1.57", "H109": "N56 1.03"}, "bader_charges_e": {"N56": -2.01, "Si62": 3.3, "F108": -0.84, "H109": 0.47}, "gap_eV": {"r²SCAN+rVV10": 3.84, "HSE06-D3(BJ)": 4.46}, "dipole_e_Å": 0.25}, {"state": "the surface after the step", "is": "a minimum", "lengths_Å": {"N56–H109": 1.03}, "stiff_vibrations_per_cm": [3247], "bonded_neighbours_Å": {"N56": "H109 1.03, Si60 1.69, Si51 1.70", "H109": "N56 1.03"}, "bader_charges_e": {"N56": -2.03, "H109": 0.47}, "gap_eV": {"r²SCAN+rVV10": 4.03, "HSE06-D3(BJ)": 4.64}, "band_edges_from_the_vacuum_eV": {"r²SCAN+rVV10": {"highest_filled": -4.79, "lowest_empty": -0.76}, "HSE06-D3(BJ)": {"highest_filled": -5.45, "lowest_empty": -0.8}}, "dipole_e_Å": 0.3}, {"state": "the leaving gas", "is": "a molecule of SiF₄", "lengths_Å": {"Si62–F108": 1.56}, "bonded_neighbours_Å": {"Si62": "F106 1.56, F104 1.56, F103 1.56, F108 1.56", "F108": "Si62 1.56"}, "bader_charges_e": {"Si62": 3.3, "F108": -0.82}, "homo_lumo_gap_eV": {"r²SCAN+rVV10": 10.5, "HSE06-D3(BJ)": 11.51}}]}, "structures": {"about": "Positions in Å of the reacting groups and the atoms that hold them, with the vacuum along +z. The minima and saddles are r²SCAN+rVV10's. The slab is periodic in its plane, so two bonded atoms may be printed a cell apart.", "the path's start": "Si51 3.54 2.41 11.69; N56 4.42 1.19 12.55; Si60 3.54 -0.26 12.33; Si62 4.85 1.44 14.17; F103 5.20 0.11 14.93; F104 6.06 2.43 14.34; F106 3.71 2.12 15.05; F108 6.43 4.77 13.32; H109 5.94 4.37 12.61", "saddle 1": "Si51 3.47 2.43 11.74; N56 4.33 1.26 12.76; Si60 3.55 -0.23 12.37; Si62 4.41 1.60 14.46; F103 3.33 0.98 15.44; F104 5.74 1.04 15.08; F106 4.28 3.15 14.77; F108 6.34 2.88 13.38; H109 5.75 2.46 12.74", "saddle 2": "Si51 3.56 2.42 11.66; N56 4.49 1.17 12.51; Si60 3.54 -0.28 12.36; Si62 5.18 1.59 14.46; F103 4.98 0.02 14.71; F104 6.15 1.75 15.74; F106 3.86 2.33 14.92; F108 6.07 2.70 13.66; H109 5.34 1.00 11.95", "the path's end": "Si51 3.59 2.41 11.66; N56 4.50 1.15 12.35; Si60 3.56 -0.25 12.33; Si62 5.05 1.67 15.55; F103 5.20 0.15 15.27; F104 5.49 1.92 17.04; F106 3.58 2.17 15.41; F108 6.01 2.53 14.65; H109 5.31 0.97 11.75"}, "notes_on_the_results": {"doubts": ["The path's start lies 0.79 eV above the adsorbed complex. No path up to it was converged, so a higher saddle may lie there."]}, "run_times": ["r²SCAN+rVV10 relaxation in VASP, with the learned potential PET-MAD choosing the steps (103 atoms): 428 s on 16 vCPUs (AMD EPYC).", "r²SCAN+rVV10 single point in VASP, after a rough start in RPBE, 26 runs (103 to 109 atoms): 136 to 332 s each on 32 vCPUs (AMD EPYC, Intel Xeon).", "search for the lowest product with the learned potential PET-MAD and D3(BJ), 3 runs (105 to 109 atoms): 335 to 783 s each on 16 vCPUs (AMD EPYC).", "r²SCAN+rVV10 relaxation in VASP, with the learned potential PET-MAD choosing the steps, 20 runs (103 to 109 atoms): 125 to 924 s each on 32 vCPUs (AMD EPYC, Intel Xeon).", "r²SCAN+rVV10 relaxation of a molecule in VASP, with the learned potential PET-MAD choosing the steps, 3 runs (2 to 5 atoms): 112 to 136 s each on 8 vCPUs (AMD EPYC).", "r²SCAN+rVV10 single point of a molecule in VASP, after a rough start in RPBE, 3 runs (2 to 5 atoms): 82 to 126 s each on 8 vCPUs (AMD EPYC).", "relaxations with the learned potential PET-MAD and D3(BJ) (107 atoms): 754 s on 8 vCPUs (AMD EPYC).", "search for the step's paths with the learned potential PET-MAD and D3(BJ) (109 atoms): 3,892 s on 16 vCPUs (AMD EPYC).", "starts for a second search with the learned potential PET-MAD and D3(BJ) (109 atoms): 409 s on 8 vCPUs (AMD EPYC).", "searches for saddles and their ends with a learned potential, and not DFT (109 atoms): 69 s on one shared H100.", "single points on a second search's paths with the learned potential PET-MAD and D3(BJ) (109 atoms): 167 s on 4 vCPUs (Intel Xeon).", "r²SCAN+rVV10 search for saddles and their ends in VASP, with the learned potential PET-MAD choosing the steps (109 atoms): 4,122 s on 32 vCPUs (Intel Xeon).", "first guesses at the step's saddles with the learned potential PET-MAD and D3(BJ) (109 atoms): 454 s on 16 vCPUs (AMD EPYC).", "relaxations with a learned potential, and not DFT (104 atoms): 22 s on one shared H100.", "checks of the proposed structures with the learned potential PET-MAD and D3(BJ) (109 atoms): 81 s on 8 vCPUs (AMD EPYC).", "rev-vdW-DF2 single point of a molecule in VASP, after a rough start in RPBE, 2 runs (2 to 5 atoms): 32 to 34 s each on 8 vCPUs (AMD EPYC).", "RPBE single point of a molecule in VASP, after a rough start in RPBE, 2 runs (2 to 5 atoms): 15 to 20 s each on 8 vCPUs (AMD EPYC).", "HSE06-D3(BJ) single point of a molecule in VASP, after a rough start in RPBE, 2 runs (2 to 5 atoms): 27 to 30 s each on 8 vCPUs (AMD EPYC).", "rev-vdW-DF2 single point in VASP, after a rough start in RPBE, 8 runs (104 to 109 atoms): 103 to 163 s each on 16 vCPUs (AMD EPYC, Intel Xeon).", "RPBE single point in VASP, after a rough start in RPBE, 8 runs (104 to 109 atoms): 112 to 151 s each on 16 vCPUs (AMD EPYC, Intel Xeon).", "HSE06-D3(BJ) single point in VASP, after a rough start in RPBE, 8 runs (104 to 109 atoms): 159 to 243 s each on 32 vCPUs (AMD EPYC, Intel Xeon).", "r²SCAN+rVV10 force constants by finite differences in VASP, 8 runs (104 to 109 atoms): 1,138 to 3,789 s each on 32 vCPUs (AMD EPYC, Intel Xeon).", "r²SCAN+rVV10 force constants by finite differences in VASP, 2 runs (2 to 5 atoms): 263 to 644 s each on 8 vCPUs (AMD EPYC).", "search for adsorbed complexes with the learned potential PET-MAD and D3(BJ) (109 atoms): 989 s on 16 vCPUs (AMD EPYC)."]}